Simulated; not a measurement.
{"formula": "MgGa4Al", "space_group": "P6/mmm", "property": "Bader charges", "method": {"name": "r²SCAN, with Bader's analysis of the density", "program": "our DFT code", "known_error": "In our tests on over 100 crystals, our DFT code's and VASP's mean charges of an element differed by 0.01 e in the median, and by about 0.3 e at most, in perchlorates, where our DFT code's match a calculation with all the electrons."}, "notes": ["A Bader charge is not an oxidation state: in a salt it's usually smaller, and in an alloy it also counts how the atoms share the space.", "Our own script averages the atoms' charges, and gives any maximum of the density on a bond between two like atoms of a non-metal or metalloid to those atoms.", "Electrons between the atoms, as in an electride, count as an atom's unless the density has a maximum there."], "values": {"mean_charges_e": {"Mg": 1.58, "Ga": -0.48, "Al": 0.34}, "mean_basin_volumes_Å3": {"Mg": 6.5, "Ga": 20.6, "Al": 16.7}}, "structure": {"cell": {"a": 4.555, "c": 5.865}, "sites": [["Mg", "1a", 0, 0, 0], ["Ga", "4h", "1/3", "2/3", 0.2618], ["Al", "1b", 0, 0, 0.5]], "relaxed_in": "r²SCAN", "starting_structure": "a calculated one from the Alexandria database"}, "ground_state": {"method": "r²SCAN", "program": "our DFT code", "energy_above_hull_meV_per_atom": 118, "magnetic_order": "none"}, "notes_on_the_results": {"notes": ["The remaining notes are on the crystal's structure and ground state.", "The crystal's relaxation began in space group C2/m with 6 atoms in the primitive cell, and ended within 0.03 Å of the higher symmetry of space group P6/mmm."]}, "run_times": {"this_property": ["Our DFT code, r²SCAN single point with Bader charges (6 atoms, 896 k-points): 14 s on 16 vCPUs (AMD EPYC)."]}}